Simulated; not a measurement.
{"property": "core-level binding energies and their shifts (XPS)", "surface": "bare θ-TaN(0001), ending in Ta", "species": "MoF6 (molybdenum hexafluoride), after a reaction on the surface. It is split into F4Mo (bonded to the surface's Ta) and 2 × F (bonded to the surface's Ta). Within the adsorbate 2 Mo–F bonds opened.", "structure_from": "r²SCAN+rVV10 in our DFT code relaxed it, after a search with a learned potential. That search was for the whole adsorbate and met this product on the way, so other products may lie lower, and the barrier to it wasn't calculated. In that functional it lies at -7.39 eV from the clean slab and the free adsorbate.", "series": ["Core levels of the products of the adsorption of compounds of Mo on bare θ-TaN(0001), ending in Ta, changing the ligands", "Core levels of the products of the adsorption of the compounds MF6 on bare θ-TaN(0001), ending in Ta, changing the central atom M"], "slab": "The slab was cut from the bulk crystal, with 7 atomic layers, and Ta outermost on both sides. The lowest 3 are held at the bulk's places. Here its cell has 48 Ta, 36 N, Mo and 6 F in all, on 0.89 nm², which makes 1.12 of the added species per nm². θ-TaN has the structure of WC, and isn't the usual hexagonal phase, ε. Barrier films are mostly cubic or amorphous. The clean face is metastable, as a rearranged form of a slab of 84 atoms lies about 2.9 eV lower in r²SCAN+rVV10.", "definition": "A binding energy is the energy that takes one electron out of that atom's core shell, with the other electrons relaxed and the nuclei held, as in the main line of an X-ray photoelectron spectrum (XPS). It counts from the Fermi level. For a shift from a gas, the clean face's work function is added. A shift is this line less the other, so that a positive one is a higher binding energy. Its initial-state part is the change in the depth of the shell's Kohn–Sham level without a hole, and its final-state part is the rest, which is negative where the hole is better screened. Satellites, multiplets and vibrations are left out.", "method": "Plane-wave PAW DFT in VASP 6.6.1, in r²SCAN, RPBE and PBEsol, all on that one structure, with a cutoff of 450 eV, real-space projectors, Gaussian smearing of 0.15 eV, a shifted 3×3 mesh, and the Coulomb kernel cut off across the vacuum. The PAW files are Ta_pv, N_GW, Mo_sv and F. Each energy is the difference of two self-consistent total energies, with and without the hole (ΔSCF). The hole is spherical and has no spin, and the rest of the core is frozen. The runs have no spin. The electron goes to the Fermi level. Our own classical correction, for a charge and its mirror image with the calculated dipole, takes out the repulsion of the hole's periodic images. Charges are Bader's, from critic2, and count the hole's own. They're only a rough guide to a shift, since a hole makes its atom's basin swell, and the border between two atoms of one element moves easily. So a species' gain of Bader electrons overstates what the hole draws from the slab, most of all where its atom is bonded to the surface. A bond here is a distance within about 0.4 Å of the sum of two covalent radii.", "scale": "The calculation gives only differences, so each functional is made to match one measured line of each element, which no shift depends on: Mo 3d5/2 at 227.9 eV from the Fermi level in molybdenum (as given by the X-Ray Data Booklet); F 1s at 694.31 eV in HF gas (as given by Beach, 1985); Ta 4f7/2 at 21.6 eV from the Fermi level in tantalum (as given by the X-Ray Data Booklet); N 1s at 405.52 eV in NH3 gas (as given by Jana and Herbert, 2023).", "known_errors": "Our lab check was on faces of metals, clean and with atoms or small molecules. r²SCAN missed 19 measured shifts of the substrate's own top atoms by 0.07 eV on average, or 20% of their mean size (RPBE by 0.06 eV and PBEsol by 0.06 eV), and by 0.1 at most, and had the right sign in 15 of the 15 of 0.2 eV or more. It missed 34 binding energies by 0.20 eV on average, or 0.05% (RPBE by 0.26 eV and PBEsol by 0.27 eV), and by 0.7 at most. In a change of those from one species or surface to another it missed by 0.29 eV, or 23% of the changes' mean size. That met our own marks. It had no case like this one, with such a species on this sort of substrate, so these values' errors may be larger. A transition metal's own line in a compound is less sure: r²SCAN missed 6 measured shifts of Ti, Cr, Fe and Co between gases by 0.45 eV on average, or 18% (HSE06 by 0.30 eV). The scale of Mo and Ta is set in a metallic crystal, and carries over to other materials less well. On such scales r²SCAN's binding energies of gases were off from measurements by -0.1 to +0.1 eV for Sn, -1.2 to -0.3 eV for Ti, -1.1 to -0.3 eV for Cr, +0.3 to +0.4 eV for Fe and +0.2 to +0.9 eV for Co (at most 0.3%), and no other element was tested. A distance between such a line and another element's has that error too, and shifts between like compounds should be surer. On the molecules by which we chose the PAW files, r²SCAN's shifts differed on average from those of all-electron PySCF, whose whole core relaxes, by 0.17 eV for Mo (3%; 4 molecules; 0.04 eV in the final-state part alone), 0.03 eV for F (3%; 8 molecules; 0.01 eV in the final-state part alone), 0.19 eV for Ta (6%; 3 molecules; 0.07 eV in the final-state part alone) and 0.04 eV for N (1%; 8 molecules; 0.02 eV in the final-state part alone). In tests on Al, Cu or Ru, a line moved by 0.02 eV on average and 0.07 at most with the holes twice as far apart, at the same coverage (6 holes, in PBEsol); by 0.01 eV on average and 0.02 at most with a finer k-mesh (6 holes, in PBEsol); by 0.04 eV on average and 0.14 at most with a cutoff of 600 eV and exact projectors (6 holes, in r²SCAN). At the top of a tall species the holes' distance moved one by 0.11 eV. No thicker slab of a metal was tested. No shift of a surface species from a free molecule was checked against measurements, and such a one also has the error of the face's vacuum level. The lines are for this coverage, and include the field of the species in the other cells. In three PBEsol tests outside metals, a quarter of the coverage moved a line by 0.14 to 0.37 eV, or 14 to 27% of the species' change to the vacuum level. A line also depends on its structure: bonds 0.02 Å shorter moved one molecule's Hf 4f by 0.22 eV.", "substrate": {"about": "Its own lines are of a hole in a supercell of 128 atoms of the bulk crystal, at the slab's calculated lattice. The scales' crystals have lattices of their own, so even a pure metal's line can differ a little from the one that sets its scale.", "binding_energy_eV": {"Ta 4f7/2": {"r²SCAN": 23.52, "RPBE": 23.37, "PBEsol": 23.3}, "N 1s": {"r²SCAN": 397.9, "RPBE": 398.02, "PBEsol": 398.23}}, "clean_face's_work_function_eV": {"r²SCAN": 5.14, "RPBE": 4.93, "PBEsol": 5.16}, "work_function_with_the_species_in_r²SCAN_eV": 5.3}, "lines": [{"line": "Mo 3d5/2", "atom": "Mo1", "which_is": "Mo in F4Mo, bonded to 4 F, and to Ta of the surface", "atoms_like_it_with_itself": 1, "bond_lengths_ang": {"F": [1.85, 1.86, 2.02, 2.05], "surface Ta": [2.63]}, "height_over_the_clean_face's_outermost_heavy_atom_ang": 2.4, "binding_energy_eV": {"r²SCAN": 229.22, "RPBE": 229.07, "PBEsol": 229.06}, "shifts": [{"from": "free MoF6's Mo bonded to 6 F", "eV": {"r²SCAN": -9.31, "RPBE": -8.92, "PBEsol": -8.7}, "initial-state_part_in_r²SCAN_eV": -4.84, "final-state_part_in_r²SCAN_eV": -4.47}], "in_r²SCAN": {"bader_charge_without_and_with_the_hole_e": [1.43, 1.11], "species'_gain_of_bader_electrons_with_the_hole": 1.2, "correction_for_the_hole's_images_already_included_eV": 0.0}}, {"line": "F 1s", "atom": "F2", "which_is": "F, bonded to 3 Ta of the surface", "atoms_like_it_with_itself": 2, "bond_lengths_ang": {"surface Ta": [2.09, 2.15, 2.34]}, "height_over_the_clean_face's_outermost_heavy_atom_ang": 1.3, "binding_energy_eV": {"r²SCAN": 685.79, "RPBE": 685.75, "PBEsol": 685.91}, "shifts": [{"from": "free MoF6's F bonded to Mo", "eV": {"r²SCAN": -2.21, "RPBE": -2.19, "PBEsol": -2.03}, "initial-state_part_in_r²SCAN_eV": 0.44, "final-state_part_in_r²SCAN_eV": -2.65}], "in_r²SCAN": {"bader_charge_without_and_with_the_hole_e": [-0.75, -0.07], "species'_gain_of_bader_electrons_with_the_hole": 0.41, "range_of_the_like_atoms'_initial-state_shifts_from_this_one_eV": [0.0, 0.13], "correction_for_the_hole's_images_already_included_eV": 0.0}}, {"line": "F 1s", "atom": "F3", "which_is": "F in F4Mo, bonded to Mo, and to Ta of the surface", "atoms_like_it_with_itself": 2, "bond_lengths_ang": {"Mo": [2.05], "surface Ta": [2.05]}, "height_over_the_clean_face's_outermost_heavy_atom_ang": 2.1, "binding_energy_eV": {"r²SCAN": 685.0, "RPBE": 684.97, "PBEsol": 685.11}, "shifts": [{"from": "free MoF6's F bonded to Mo", "eV": {"r²SCAN": -3.0, "RPBE": -2.97, "PBEsol": -2.83}, "initial-state_part_in_r²SCAN_eV": -0.38, "final-state_part_in_r²SCAN_eV": -2.62}], "in_r²SCAN": {"bader_charge_without_and_with_the_hole_e": [-0.71, -0.05], "species'_gain_of_bader_electrons_with_the_hole": 0.6, "range_of_the_like_atoms'_initial-state_shifts_from_this_one_eV": [0.0, 0.08], "correction_for_the_hole's_images_already_included_eV": -0.01}}, {"line": "F 1s", "atom": "F4", "which_is": "F in F4Mo, bonded to Mo", "atoms_like_it_with_itself": 2, "bond_lengths_ang": {"Mo": [1.86]}, "height_over_the_clean_face's_outermost_heavy_atom_ang": 3.2, "binding_energy_eV": {"r²SCAN": 683.96, "RPBE": 683.98, "PBEsol": 684.07}, "shifts": [{"from": "free MoF6's F bonded to Mo", "eV": {"r²SCAN": -4.04, "RPBE": -3.97, "PBEsol": -3.87}, "initial-state_part_in_r²SCAN_eV": -1.47, "final-state_part_in_r²SCAN_eV": -2.57}], "in_r²SCAN": {"bader_charge_without_and_with_the_hole_e": [-0.62, 0.01], "species'_gain_of_bader_electrons_with_the_hole": 0.78, "correction_for_the_hole's_images_already_included_eV": -0.05}}, {"line": "Ta 4f7/2", "atom": "Ta5", "which_is": "surface Ta bonded to 3 N, and to 2 F of the species", "atoms_like_it_with_itself": 1, "bond_lengths_ang": {"N": [2.24, 2.25, 2.28], "species F": [2.09, 2.34]}, "height_over_the_clean_face's_outermost_heavy_atom_ang": 0.1, "binding_energy_eV": {"r²SCAN": 23.28, "RPBE": 23.21, "PBEsol": 23.19}, "shifts": [{"from": "the substrate's own line", "eV": {"r²SCAN": -0.24, "RPBE": -0.16, "PBEsol": -0.11}, "initial-state_part_in_r²SCAN_eV": 0.13, "final-state_part_in_r²SCAN_eV": -0.37}], "in_r²SCAN": {"bader_charge_without_and_with_the_hole_e": [1.23, 0.67], "correction_for_the_hole's_images_already_included_eV": 0.0}}, {"line": "Ta 4f7/2", "atom": "Ta6", "which_is": "surface Ta bonded to 3 N, and to F and Mo of the species", "atoms_like_it_with_itself": 1, "bond_lengths_ang": {"N": [2.23, 2.29, 2.31], "species F": [2.25], "species Mo": [2.63]}, "height_over_the_clean_face's_outermost_heavy_atom_ang": 0.1, "binding_energy_eV": {"r²SCAN": 22.94, "RPBE": 22.87, "PBEsol": 22.86}, "shifts": [{"from": "the substrate's own line", "eV": {"r²SCAN": -0.58, "RPBE": -0.49, "PBEsol": -0.45}, "initial-state_part_in_r²SCAN_eV": -0.25, "final-state_part_in_r²SCAN_eV": -0.33}], "in_r²SCAN": {"bader_charge_without_and_with_the_hole_e": [1.05, 0.43], "correction_for_the_hole's_images_already_included_eV": 0.0}}, {"line": "Ta 4f7/2", "atom": "Ta7", "which_is": "surface Ta bonded to 3 N, and to F of the species", "atoms_like_it_with_itself": 5, "bond_lengths_ang": {"N": [2.27, 2.29, 2.3], "species F": [2.05]}, "height_over_the_clean_face's_outermost_heavy_atom_ang": 0.1, "binding_energy_eV": {"r²SCAN": 23.08, "RPBE": 23.02, "PBEsol": 23.0}, "shifts": [{"from": "the substrate's own line", "eV": {"r²SCAN": -0.44, "RPBE": -0.35, "PBEsol": -0.3}, "initial-state_part_in_r²SCAN_eV": -0.04, "final-state_part_in_r²SCAN_eV": -0.4}], "in_r²SCAN": {"bader_charge_without_and_with_the_hole_e": [1.1, 0.49], "range_of_the_like_atoms'_initial-state_shifts_from_this_one_eV": [-0.08, 0.12], "correction_for_the_hole's_images_already_included_eV": 0.0}}], "agreement_of_the_functionals": {"shifts_whose_sign_they_agree_on": 7, "shifts_whose_sign_they_disagree_on": 0, "their_mean_span": "0.22 eV, or 8% of the shifts' mean size"}, "clean_face's_top_atoms'_binding_energies_in_r²SCAN_eV": ["Ta bonded to 3 N, 0.0 Å deep: 22.60", "Ta bonded to 6 N, 2.9 Å deep: 23.29"], "structure": {"about": "In Å, with z along the outward normal. The atoms with lines are numbered, and the rest of the species and the slab's nearest atoms follow.", "cell_ang": [[10.15, 0.0, 0.0], [-5.075, 8.79, 0.0], [0.0, 0.0, 22.0]], "atoms": ["Mo1 0.00 0.00 0.00", "F2 -2.49 -1.76 -1.01", "F3 1.97 -0.52 -0.21", "F4 -1.65 -0.04 0.86", "Ta5 -0.53 -1.77 -2.28", "Ta6 -0.55 1.20 -2.27", "Ta7 2.03 -0.28 -2.25", "F 0.71 1.46 0.89", "F -0.16 -2.00 -0.24", "F 0.31 2.88 -1.05", "Ta -0.59 4.21 -2.38", "Ta -3.12 -3.20 -2.39", "Ta -3.12 -0.21 -2.35", "Ta 2.01 2.71 -2.37", "N 0.29 -0.27 -3.74", "N 0.29 -3.19 -3.81", "N 2.83 -1.71 -3.82", "N -2.24 -1.73 -3.78", "N 0.28 2.69 -3.80", "N 2.82 1.21 -3.81", "N -2.28 1.20 -3.80", "Ta 4.51 -1.72 -2.38", "Ta 4.52 1.21 -2.37", "Ta 1.99 -3.23 -2.38", "Ta -0.56 -1.72 -5.21", "Ta -0.57 1.21 -5.21", "Ta -0.58 -4.71 -2.37", "Ta 1.97 -0.25 -5.21", "Ta -3.13 2.69 -2.36"]}, "run_times": ["the ground state of a slab in VASP, in PBEsol and then RPBE and then r²SCAN (91 atoms): 1,892 s on 16 vCPUs (Intel Xeon).", "a core hole of a slab in VASP, in PBEsol and then RPBE and then r²SCAN, 7 runs (91 atoms): 1,424 to 3,201 s each on 16 vCPUs (AMD EPYC, Intel Xeon)."]}